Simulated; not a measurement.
{"step": "Ni(CH3C(CH2)CH3)(tmeda)Cl* → Ni(tmeda)Cl* + CH3C(CH2)CH3*", "abbreviations": {"tmeda": "tetramethylethylenediamine, C6H16N2"}, "face": "Ni₂Al₃(10-11)", "about": "Part of a network of reactions for the thermal atomic layer deposition of Ni2Al3 on itself. The slab was cut from the crystal at rev-vdW-DF2's lattice (a = 4.023, c = 4.895 Å), and is 8.5 Å thick, with its lowest 56% of atoms held and Al outermost. In rev-vdW-DF2 it had the lowest surface energy of 27 endings of 9 low-index faces that aren't polar, each in its smallest cell, at chemical potentials midway between those of the film's equilibria with its two neighbouring solids. In rev-vdW-DF2's tests of this slab with Cl, CO and an adatom, a finer k-mesh than the energies' moved an energy of adsorption by up to 0.01 eV (0.9%), a wider cell (where the site was the same) by 0.01 eV (0.9%), and more held layers by 0.04 eV (2.9%), where the percentages are of those energies' mean size.", "method": "Plane-wave PAW DFT in our DFT code. rev-vdW-DF2 made the structures and vibrations, from starts that learned potentials proposed, and r²SCAN+rVV10, optB88-vdW and RPBE are single points on those structures. optB88-vdW is close kin to rev-vdW-DF2, so their agreement shows little, and RPBE has no dispersion, so it binds large fragments too weakly. A star marks what is adsorbed. Each fragment is alone in its cell on a clean face, where a film that grows is crowded and rough. Energies are electronic, with no zero-point energy unless they say so. The slab is Al96Ni48, with its lowest 80 atoms held, in a cell of 1.93 nm² by 30 Å, with a dipole correction. Its k-mesh is 2×2 shifted for structures and 3×3 for energies, which are extrapolated from a Gaussian smearing of 0.2 eV. Each energy had a search for lower electronic states. rev-vdW-DF2's also tested for a magnet, and the other methods have spin only where it found one. Wavenumbers are with the slab held still, so by the reduced mass the stretch of a bond to one of its atoms is too low, by up to about half where that atom is much the lighter. Reactants and products are each at their lowest found, and apart, from runs that aren't among those timed here. Atoms count as bonded within 1.22 times the sum of their covalent radii plus 0.1 Å, and hollows of different stacking aren't told apart.", "search": "The learned potential PET-MAD began 64 scans, and refined the lowest. Another learned potential climbed from 32 copies of the lowest tops. DFT tried 2 of the lowest paths, and a lower one may exist. Moves between sites and conformers are taken to be faster than the step. One calculator jumped between all these structures, which is the likely cause of any warning on its trajectory's energy.", "known_errors": ["Against 15 barriers of small molecules on Ru, Rh, Ir and NiAl, derived from measurements (three are those of functionals that match molecular beams, one of them RPBE), the mean absolute error was 0.41 eV (46% of the mean size) in rev-vdW-DF2, 0.50 (55%) in r²SCAN+rVV10, 0.35 (39%) in optB88-vdW and 0.16 (18%) in RPBE. On average rev-vdW-DF2 put the 7 from the gas 0.56 eV (77%) too low, the 5 splittings on the surface 0.29 eV (31%) too low and the 3 recombinations 0.28 eV (22%) too high. In rev-vdW-DF2, 29 differences between them of over 0.2 eV (0.87 on average) were 58% off, and 86% had the right sign. So rev-vdW-DF2 missed our pass mark (0.2 eV and 25%, with differences under 50% off and 85% right in sign). RPBE met it. Trends between faces are barely tested. No measured case had a halogen, a precursor or a large ligand, or was on Mo or a silicide.", "In all 26 whole reactions that were checked against tabulated enthalpies (of metal halides, carbonyls and RuO₄), all four methods put the way from the gaseous precursor to the film too far uphill, by a mean 1.6 to 1.9 eV a molecule (47% to 57% of the mean size). Their spread doesn't show this error, and how it's shared among the steps is unknown.", "A random 162 steps were searched again on PET-MAD alone, about three times as hard and from another seed. In rev-vdW-DF2 its top was over 0.1 eV lower (about 14% of a typical barrier) in 24, and that much higher in 11. Only 10 of the lower ones were converged saddles that lead to the products, and those were at most 0.5 eV lower.", "As a test of the program alone, VASP made r²SCAN+rVV10 single points on the same structures for 1099 steps of smaller fragments without spin. Its barriers differed from our DFT code's by a mean 0.004 eV (0.6% of their mean size), and by at most 0.03."], "outcome": "On the lowest proposed path DFT couldn't converge this step's saddle, so the barrier is only an estimate, which may be too high or too low. The top is no stationary point: DFT relaxed it with its reacting coordinates held where PET-MAD's path was highest, and with springs on any other bond within the adsorbate that was about to part. Its distances from the slab were held too, as a first relaxation slid away from that point or was otherwise unsound. ", "reaction_energy_eV": {"rev-vdW-DF2": -3.67, "r²SCAN+rVV10": -3.56, "optB88-vdW": -3.62, "RPBE": -2.95, "range": "0.72 eV, 21% of their mean size (0.11 eV without RPBE)", "signs": "agree"}, "in_rev-vdW-DF2": {"apart": {"Ni(CH3C(CH2)CH3)(tmeda)Cl*": "Cl to 1 Al", "Ni(tmeda)Cl*": "Ni to 4 Al; N to 1 Al; Cl to 1 Al", "CH3C(CH2)CH3*": "C to 1 Al (×2)"}, "at_the_top": {"bonds_to_the_slab_Å": {"Ni1–Al(s)": [2.57, 2.59], "C2–Al(s)": [2.21], "Cl38–Al(s)": [2.44, 2.55]}, "own_bonds_Å": {"Ni1–C2": 1.98, "Ni1–C5": 1.99, "C2–C5": 1.44, "C5–C6": 1.52, "C5–C10": 1.51, "C14–N18": 1.46, "N18–C19": 1.46, "N18–C23": 1.46, "C23–C26": 1.54, "Ni1–N29": 2.12, "C26–N29": 1.5, "N29–C30": 1.48, "N29–C34": 1.49, "Ni1–Cl38": 2.52}, "bader_charge_e": -1.28, "bader_charges_e": {"Ni1": 0.14, "C2": -0.49, "C5": -0.07, "C6": 0.01, "C10": 0.01, "C14": 0.34, "N18": -0.94, "C19": 0.33, "C23": 0.34, "C26": 0.28, "N29": -0.91, "C30": 0.28, "C34": 0.28, "Cl38": -0.85}, "work_function_eV": {"clean": 3.88, "with_it": 3.21}, "largest_move_of_a_slab_atom_Å": 0.2, "wavenumbers_cm-1": "18 19 28 40 50 69 86 95 107 118 130 141 145 150 181 192 194 202 210 227 250 256 263 273 291 303 311 328 354 379 394 408 441 442 468 473 510 533 747 783 794 810 882 919 951 962 988 990 1002 1008 1018 1018 1031 1061 1070 1078 1084 1123 1135 1153 1179 1206 1226 1248 1283 1286 1294 1334 1340 1358 1369 1380 1381 1392 1404 1409 1411 1418 1420 1424 1432 1433 1435 1438 1441 1446 1448 1451 1457 1462 2743 2782 2805 2818 2883 2883 2886 2887 2893 2932 2949 2967 2976 2978 2984 2985 2993 3002 3019 3020 3023 3033 3066 3078"}}, "notes": ["Whatever has over nine atoms other than H is in a wider cell than the rest. Each energy is taken against its own cell's clean slab.", "In rev-vdW-DF2, optB88-vdW the top lies below the reactants or the products, so the barrier is at least the rise to the higher of those."], "doubts": ["Some of these results are doubtful; see the notes after them."], "notes_on_the_results": {"doubts": ["Ni(CH3C(CH2)CH3)(tmeda)Cl* has a moment in r²SCAN+rVV10 that differs from rev-vdW-DF2's by over 2 μB, so that energy may include the slab's own magnetism.", "Ni(CH3C(CH2)CH3)(tmeda)Cl* has a pose 1.04 eV lower in rev-vdW-DF2 that counts as broken, though its Ni–N distance is only 2.49 Å, so its energy depends on where a bond is taken to end."]}, "run_times": ["a search for a fragment's poses with the learned potential PET-MAD (182 atoms): 3,767 s on 16 vCPUs (Intel Xeon).", "a search for a step's saddles with the learned potential PET-MAD (182 atoms): 8,882 s on 16 vCPUs (Intel Xeon).", "rev-vdW-DF2 search for a saddle and its ends in our DFT code, with the learned potential PET-MAD choosing the steps (182 atoms): 5,439 s on 16 vCPUs (AMD EPYC).", "rev-vdW-DF2 relaxation of a slab in our DFT code (144 atoms): 128 s on 16 vCPUs (Intel Xeon).", "a run of our DFT code that needed more memory, 2 runs (144 to 182 atoms): 242 to 572 s each on 16 vCPUs (AMD EPYC, Intel Xeon).", "rev-vdW-DF2 single point on a slab in our DFT code, with a search for lower electronic states, 2 runs (144 to 182 atoms): 446 to 515 s each on 32 vCPUs (AMD EPYC, Intel Xeon).", "r²SCAN+rVV10 single point on a slab in our DFT code, with a search for lower electronic states, 2 runs (144 to 182 atoms): 364 to 547 s each on 16 vCPUs (Intel Xeon).", "optB88-vdW single point on a slab in our DFT code, with a search for lower electronic states, 2 runs (144 to 182 atoms): 301 to 431 s each on 16 vCPUs (Intel Xeon).", "RPBE single point on a slab in our DFT code, with a search for lower electronic states, 2 runs (144 to 182 atoms): 262 to 268 s each on 16 vCPUs (Intel Xeon).", "rev-vdW-DF2 single point on a slab in our DFT code, with a search for lower electronic states (144 atoms): 91 s on 16 vCPUs (Intel Xeon).", "searches for saddles and their ends with a learned potential, and not DFT (182 atoms): 51 s on one shared H100.", "rev-vdW-DF2 relaxation of a held top in our DFT code, with the learned potential PET-MAD choosing the steps (182 atoms): 155 s on 16 vCPUs (AMD EPYC).", "rev-vdW-DF2 force constants of an adsorbate by finite differences in our DFT code, 7 runs (182 atoms): 1,531 to 2,686 s each on 16 vCPUs (AMD EPYC, Intel Xeon)."]}